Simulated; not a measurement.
{"formula": "NiTi2O5", "space_group": "C2/c", "property": "refractive index and optical absorption", "method": {"name": "r²SCAN+U by independent particles, moved to HSE06's gap, without excitons, local fields, phonons or spin–orbit coupling", "program": "dft", "known_error": "We have no test on magnets, and in our tests on 54 other crystals with direct gaps over 1.2 eV, it missed the refractive index measured below the gap by 3% on average."}, "notes": ["In a magnet one shift for all transitions is crude, and those within an ion's own shell, which colour many such crystals, are missing.", "The onsets share the error of HSE06's gap. In our tests on 44 magnetic insulators of 3d metals, HSE06 missed the measured gap, mostly an edge of absorption, by 0.7 eV on average, and was usually too wide.", "The remaining notes are on the crystal's structure and ground state.", "In our tests on oxides of divalent Mn or Ni, the gap in r²SCAN with a U was mostly too narrow, by up to 1.8 eV.", "r²SCAN+U can choose the wrong magnetic order, or give one to a crystal that really has none."], "values": {"refractive_index_at_long_wavelengths": 2.28, "electronic_permittivity": 5.19, "refractive_index_at_589_nm": 2.37, "refractive_index_at_589_nm_by_polarisation": {"perpendicular to the ab plane": 2.33, "along b": 2.35, "along a": 2.43}, "birefringence_at_long_wavelengths": 0.087, "birefringence_at_589_nm": 0.097, "abbe_number": 20, "onset_of_direct_absorption_at_1_per_μm_eV": 3.9, "onset_above_band_gap_eV": 0.16, "onset_of_direct_absorption_at_10_per_μm_eV": 4.21, "direct_absorption_at_589_nm_per_μm": 0, "efficiency_of_an_ideal_solar_cell_0.5_μm_thick_by_direct_absorption_percent": 0.1}, "structure": {"cell": {"a": 10.058, "b": 5.075, "c": 7.018, "beta": 110.77}, "sites": [["Ni", "4a", 0, 0, 0], ["Ti", "8f", 0.1339, 0.4853, 0.2213], ["O", "4e", 0, 0.2134, 0.25], ["O", "8f", 0.0857, 0.3525, 0.945], ["O", "8f", 0.1933, 0.1705, 0.6623]], "relaxed_in": "r²SCAN+U (U = 2.4 eV on Ni and 1.4 eV on Ti)", "starting_structure": "a calculated one from the Open Quantum Materials Database"}, "ground_state": {"method": "r²SCAN+U", "program": "dft", "energy_above_hull_meV_per_atom": 18, "magnetic_order": "antiferromagnetic"}, "notes_on_the_results": {"notes": ["Every transition is moved up by 0.99 eV, which makes the least direct gap 3.81 eV, as in HSE06. The band gap in HSE06 is 3.73 eV, and without phonons nothing is absorbed between the two.", "The transition across r²SCAN+U's least direct gap is weak: its Kane energy 2|p|²/m is 0.01 eV, as a mean over polarisations. Several states lie at each end, and the Kane energy is summed over those at one end. The first transition at that point whose mean Kane energy is 1 eV or more lies 1.07 eV higher.", "Some polarisation reaches 1 per μm at 3.86 eV, and at 4.00 eV all of them do, a spread of 0.13 eV. The first polarisation lies at 10° from c and the last nearly perpendicular to the bc plane, 89° apart.", "Up to 11 eV, the mean ε₂, smoothed, has peaks of 6.4 at 5.8 eV and 6.6 at 8.2 eV."]}, "run_times": {"this_property": ["HSE06 single point with band energies (32 atoms, 24 k-points, bands at 8 k-points, spin-polarised): 89 s on 16 vCPUs (AMD EPYC).", "r²SCAN+U single point with independent-particle optics, 2 runs (32 atoms, 120 k-points, spin-polarised): 62 s (1 k-point for the optics, 106 empty bands) and 42 min (140 empty bands) on 16 vCPUs (AMD EPYC).", "Together these used 12 vCPU-hours."]}}